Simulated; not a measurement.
{"title": "A matched pair for the selective deposition of Ru: Ru(tmm)(CO)₃, with SiMe₃(NMe₂) as the inhibitor, on WC(0001) and on SiO₂", "precursor": "Ru(tmm)(CO)₃ [tricarbonyl(trimethylenemethane)ruthenium]", "inhibitor": "SiMe₃(NMe₂) [(dimethylamino)trimethylsilane]", "co-reactant": "H₂ [hydrogen]", "series": ["Selective deposition: Ru(tmm)(CO)₃ [tricarbonyl(trimethylenemethane)ruthenium], after SiMe₃(NMe₂) [(dimethylamino)trimethylsilane], on two surfaces. The first is each member in turn, and the second is amorphous SiO₂ with 4.1 OH per nm²"], "method": "Plane-wave PAW DFT, on periodic slabs. Learned potentials quenched any glass and proposed the poses and paths, and r²SCAN+rVV10 refined the lowest, so it gives the structures, bond lengths and charges. The other functionals' energies are single points on those structures, with hybrids only where the slab has a gap. A lower pose or path may exist, and only a few sorts of first reaction were searched. On a layer those were up to three sorts at what is left of the surface, and one attack on the inhibitor.", "known_errors": "Such calculations failed our test of whether they predict a measured selectivity. A kinetic rule, which we fixed beforehand, turned their energies into a call of growth on one surface, on the other, or with no selectivity. It was right for 22 of 50 published cases (44%), where always saying “no selectivity” is right for 25. Of the 25 selective cases it got 6 and had 3 backwards, and it called 9 of the other 25 selective. Where all the functionals agreed it was right for 19 of 38. On 24 further cases it got 11, as does that same guess. This tests the slabs, the energies and that rule together, and says nothing of any one energy's accuracy. The simpler comparisons of rates that are given here weren't tested themselves, and neither they nor the methods' agreement should be read as a forecast of whether or where a film grows. Each surface is one small, ideal patch, which is taken to stay as it is. A rate is that of the most reactive site that was found, however scarce, so a face with few such sites can seem as reactive as one with many. Steps, grain boundaries, dirt, later reactions, the precursor's decomposition in the gas and the growth of nuclei are left out, so a ratio of first steps' rates isn't a film's selectivity. This method's transition states missed our check against measurements: r²SCAN+rVV10 put 18 of 19, mostly of small molecules on silicon and metals, lower against the gas than experiments do, and was off by 0.38 eV on average (76% of their mean size, or 3.7 decades in a rate at 250 °C), and rev-vdW-DF2 by 0.30 eV (59%). A second check judged r²SCAN+rVV10's mean errors by pass marks that we fixed beforehand. Its measurements are mostly of small molecules, and its desorptions mostly of weakly bound ones, near 200 K. The 55 free-energy barriers to desorption from metals were 22% off, mostly too high, which passes, but is no better than guessing one value for all (rev-vdW-DF2 was 30% off, mostly too low, and misses). Without Au and Ag r²SCAN+rVV10's error is 32%, which would miss. The 31 on bare oxides and graphite were 18% off, which passes (rev-vdW-DF2 was 29% off, and misses). The 20 prefactors of desorption were 1.5 decades off, mostly too high, which only just passes, but is no better than guessing one value for all. The 16 free-energy barriers to a first reaction on metals were 26% off, mostly too low, which misses (rev-vdW-DF2 was 26% off, mostly too low, and misses). The 14 free-energy barriers to a layer's decomposition on metals were 51% off, mostly too high, which misses, and is no better than guessing one value for all (rev-vdW-DF2 was 50% off, and misses). The worst was four times too high, in a perfect layer that left its fragments no free site, and 3 more layers gave no value. The 10 chances that a precursor reacts at a collision were 4.2 decades off, too high in 8, which misses, and is no better than guessing one value for all (rev-vdW-DF2 was 4.0 decades off, too high in 8, and misses). About half of those references are our estimates from the dose that saturates a face, whereas the calculation is for its best site. The 12 chances that H₂ or CH₄ reacts at a collision with a metal were 1.6 decades off, too high in 12, which passes (rev-vdW-DF2 was 1.0 decades off, too high in 10, and passes). The 43 full layers' densities were 27% off, which misses. On metals the outcome was right for 42 of 43 molecules that react on heating, and 18 of 27 that leave whole, which misses. Another 5 of its slowest cases hadn't ended. No rate was checked for a precursor of Mo, Ru or Hf, on a native oxide, or for any precursor on a layer. The SiO₂ slab isn't in its lowest form. The values here count from the slab as it was prepared, unless they say otherwise.", "definitions": "Energies are electronic ones, in eV, with no zero-point term. A binding energy, a top and a reaction energy count from the surface and the molecule apart, and are negative where they lie lower. A reaction's top is its highest saddle, or what stands in for one, and its products may lie higher still. Its barrier is that top above the whole molecule's bound state, as it's given. No barrier was searched between that state and the gas or a path's start, so the desorption barrier is taken as the binding's size. A reaction's values are those of the site where its path was followed, and its product may lie lower at another. A table of the fastest reaction's rates takes each method's own fastest at each temperature. But on a layer each reaction's way in from the gas was followed too, and gives the top where it's the harder step. A layer's loss counts from the intact layer, with any co-reactant apart. It's that of one of the better-held molecules, so a weaker one may go sooner, and the last ones later. A method that has no value for it is given r²SCAN+rVV10's in the fates. Those and the uptakes are a freshly dosed layer's, before any co-reactant. A star marks what is bound to the surface, and ·H a molecule or ligand that has taken up a hydrogen.", "rates": {"about": "Rates are by transition-state theory, from each named method's energies on r²SCAN+rVV10's structures, with a value for each temperature. The spread is the range of the methods' logarithms. rev-vdW-DF2 and optB88-vdW are close kin, so their agreement shows little. Gases are ideal, with their translation, rigid rotation, symmetry number and spin. Calculated vibrations are r²SCAN+rVV10's harmonic ones, of the whole molecule and of the surface's light atoms that it engages. A small imaginary one counts as real, and any under 50 cm⁻¹ is raised to that. Estimated vibrations come from a rule of ours, which turns a gas's rigid motions into soft vibrations and is fitted to calculated ones, so their prefactors are only typical ones. On 919 calculated states, most of them outside that fit, it misses the free energy's thermal part by 12% on average (about 13-fold in a rate at 280 °C), and by far more with bulky ligands, so it's shifted to match a like calculated state where there is one. For a bulky precursor that is bonded or reacting on an insulator's layer, that shift instead comes from fits of ours to how tightly its structure is held, made on about 4,000 calculated states. With each face left out in turn, they miss those states' thermal part by 5% on average (about threefold in a rate at 250 °C). They're less sure in the most crowded states, and at a top that is no saddle. On a conductor's layer the same fits are used, and are less sure, since they were made on insulators. They're corrected there by half of their mean miss on the clean face, for that precursor or else for others. Every site is taken to cover 0.2 nm², to match the calculated one, to ignore its neighbours and to trap each molecule that strikes it while it's empty. Desorption follows from that by detailed balance. “At once” marks a constant over kT/h, about 10¹³ s⁻¹, where this theory fails and no spread is given. A reaction's rate is how fast an unreacted site is converted for good, if that were its only reaction. A product can fall back until its by-product leaves, or until a further step uses it up, which is assumed to take a second. Only the time that a site spends unreacted is counted, so a rate can exceed that step's. A layer's group that leaves as a molecule counts as lost only once it's in the gas. An H atom that splits off an arriving molecule on a metal is assumed not to return. The rate includes the wait for a molecule, so it can't exceed the collisions, and methods that all reach that limit may still differ on the barrier. Tunnelling, other conformers and a weakly bound molecule's free gliding are left out, so the spread isn't the whole error. These are single steps on an ideal face, and not rates of growth.", "celsius": [150, 250, 350], "pressures_Pa": {"precursor": 10, "inhibitor": 100, "co-reactant": 100}}, "surfaces": {"WC(0001)": {"is": "bare WC(0001), ending in W", "work_function_eV": {"r²SCAN+rVV10": 5.17}}, "SiO₂": {"is": "amorphous SiO₂ with 4.1 OH per nm²", "note": "This is one patch of 1.5 nm² of one glass, whose sites differ from each other and from other patches'. It has strained small rings, and hollows about 5 Å deep.", "its_form_here": "These are the values of another form of the surface, 0.02 eV below the prepared one in r²SCAN+rVV10, to which it relaxed once a molecule was taken off.", "slab's_band_edges_from_the_vacuum_eV": {"r²SCAN+rVV10": {"highest_filled": -7.92, "lowest_empty": -1.73}, "HSE06-D3(BJ)": {"highest_filled": -8.86, "lowest_empty": -1.55}}}}, "precursor_on_the_clean_surfaces": {"WC(0001)": {"cell": "0.88 nm², 84 atoms before the gas, 3×3 k-points and 540 eV", "doubts": ["Some of these results are doubtful; see the notes after them."], "whole_molecule": {"held_by": "13 bonds between its C and the face's W and 2 bonds between its O and the face's W", "shortest_distances_Å": {"its C to the face's W": 2.1, "its O to the face's W": 2.22}, "its_most_stretched_bond": "Ru–C, by 69%", "bader_charge_of_the_bound_molecule_e": -3.02, "binding_energy_eV": {"r²SCAN+rVV10": -6.31, "rev-vdW-DF2": -5.86, "optB88-vdW": -5.58, "spread": "0.73 eV (12%)"}, "vibrations": "calculated", "desorption": {"log10_prefactor_per_second_at_250_C": 20.4, "log10_rate_constant_per_second": {"r²SCAN+rVV10": [-56.4, -41.7, -31.8], "rev-vdW-DF2": [-51.1, -37.4, -28.1], "optB88-vdW": [-47.7, -34.7, -25.9], "spread": [8.7, 7.0, 5.9]}}}, "fastest_reaction_by_r²SCAN+rVV10_at_250_C": {"equation": "Ru(tmm)(CO)₃ → C₇H₅O₃Ru* + H*, by C–H scission", "sort": "scission of one of its C–H bonds", "lengths_at_its_top_Å": {"C–H, parting": 1.64}, "bader_charge_of_the_gas's_atoms_at_its_end_e": -3.75, "reaction_energy_eV": {"r²SCAN+rVV10": -6.81, "rev-vdW-DF2": -6.31, "optB88-vdW": -6.01, "spread": "0.80 eV (12%)"}, "vibrations": "calculated and estimated"}, "other_reactions": [{"equation": "Ru(tmm)(CO)₃ → Ru(tmm)(CO)₂* + CO*", "doubts": ["Some of these results are doubtful; see the notes after them."], "r²SCAN+rVV10": {"reaction_energy_eV": -6.0}, "notes_on_the_results": {"doubts": ["At 250 °C its product mostly falls back.", "Another proposed path, which might be lower, came to nothing in DFT."]}}], "notes_on_the_results": {"doubts": ["The bound molecule has a bond far longer than in the gas (Ru–C, by 69%), so it's only loosely called whole. Its binding, and the barriers that count from it, are those of a molecule that has already opened or partly come apart."]}}, "SiO₂": {"cell": "1.45 nm², 101 atoms before the gas, 1×1 k-points and 540 eV", "whole_molecule": {"held_by": "1 hydrogen bond between its O and the face's H", "shortest_distances_Å": {"its O to the face's H": 2.04}, "bader_charge_of_the_bound_molecule_e": 0.04, "binding_energy_eV": {"r²SCAN+rVV10": -0.86, "rev-vdW-DF2": -0.73, "optB88-vdW": -1.06, "HSE06-D3(BJ)": -0.93, "ωB97M-V": -0.89, "spread": "0.33 eV (38%)"}, "vibrations": "calculated", "desorption": {"log10_prefactor_per_second_at_250_C": 17.6, "log10_rate_constant_per_second": {"r²SCAN+rVV10": [8.8, 10.5, 11.6], "rev-vdW-DF2": [10.3, 11.7, 12.7], "optB88-vdW": [6.3, 8.5, 9.9], "HSE06-D3(BJ)": [7.9, 9.8, 11.0], "ωB97M-V": [8.4, 10.2, 11.4], "spread": [4.0, 3.2, 2.8]}}}, "fastest_reaction_by_r²SCAN+rVV10_at_250_C": {"equation": "O–H* + Ru(tmm)(CO)₃ → O–Ru(CO)₃(tmm·H)*", "doubts": ["Some of these results are doubtful; see the notes after them."], "sort": "addition of the face's O–H to its tmm ligand and its Ru", "lengths_at_its_top_Å": {"O–H, parting": 1.51, "H–C, forming": 1.3, "Ru–O, forming": 3.41}, "bader_charge_of_the_gas's_atoms_at_its_end_e": 0.73, "reaction_energy_eV": {"r²SCAN+rVV10": -1.23, "rev-vdW-DF2": -1.05, "optB88-vdW": -1.39, "HSE06-D3(BJ)": -1.19, "ωB97M-V": -1.33, "spread": "0.34 eV (28%)"}, "vibrations": "calculated", "log10_prefactor_per_second_at_250_C": 12.0, "notes_on_the_results": {"doubts": ["By r²SCAN+rVV10 at 250 °C its product mostly falls back, so its rate rests on the assumed further step, and would be higher if that is quicker.", "Its reaction energy is that of a lower form of the product, to which no way was calculated."]}}, "other_reactions": [{"equation": "Ru(tmm)(CO)₃ → Ru(tmm)(CO)₂* + CO", "doubts": ["Some of these results are doubtful; see the notes after them."], "r²SCAN+rVV10": {"reaction_energy_with_the_by_product_in_the_gas_eV": 0.93}, "notes_on_the_results": {"doubts": ["Its saddle is very loose, or another motion's."]}}]}}, "inhibitor_on_the_clean_surfaces": {"WC(0001)": {"cell": "0.88 nm², 84 atoms before the gas, 3×3 k-points and 510 eV", "doubts": ["Some of these results are doubtful; see the notes after them."], "whole_molecule": {"held_by": "1 bond between its N and the face's W", "shortest_distances_Å": {"its N to the face's W": 2.45}, "its_most_stretched_bond": "Si–N, by 5%", "bader_charge_of_the_bound_molecule_e": -0.11, "binding_energy_eV": {"r²SCAN+rVV10": -1.31, "rev-vdW-DF2": -1.14, "optB88-vdW": -1.19, "spread": "0.17 eV (13%)"}, "vibrations": "calculated", "desorption": {"log10_prefactor_per_second_at_250_C": 19.2, "log10_rate_constant_per_second": {"r²SCAN+rVV10": [4.2, 7.1, 9.0], "rev-vdW-DF2": [6.2, 8.7, 10.4], "optB88-vdW": [5.6, 8.2, 10.0], "spread": [2.0, 1.6, 1.4]}}}, "fastest_reaction_by_r²SCAN+rVV10_at_250_C": {"equation": "SiMe₃(NMe₂) → C₅H₁₄NSi* + H*, by C–H scission", "doubts": ["Some of these results are doubtful; see the notes after them."], "sort": "scission of one of its C–H bonds", "lengths_at_its_top_Å": {"C–H, parting": 1.44}, "bader_charge_of_the_gas's_atoms_at_its_end_e": -1.25, "reaction_energy_eV": {"r²SCAN+rVV10": -3.1, "rev-vdW-DF2": -2.74, "optB88-vdW": -2.63, "spread": "0.47 eV (15%)"}, "vibrations": "calculated", "log10_prefactor_per_second_at_250_C": 11.9, "notes_on_the_results": {"doubts": ["Its reaction energy is that of a lower form of the product, to which no way was calculated."]}}, "other_reactions": [{"equation": "SiMe₃(NMe₂) → SiMe₃* + NMe₂*", "doubts": ["Some of these results are doubtful; see the notes after them."], "r²SCAN+rVV10": {"reaction_energy_eV": -2.48}, "notes_on_the_results": {"doubts": ["Its saddle is DFT's version of a proposed path's top, and wasn't joined to the reactants and the product, so a higher one may lie on the way.", "On its path the molecule comes near its periodic image, so the values include that contact.", "Its reaction energy is that of a lower form of the product, to which no way was calculated."]}}, {"equation": "SiMe₃(NMe₂) → SiC₄H₁₂N* + CH₃*", "doubts": ["Some of these results are doubtful; see the notes after them."], "r²SCAN+rVV10": {"reaction_energy_eV": -3.56}, "notes_on_the_results": {"doubts": ["Its reaction energy is that of a lower form of the product, to which no way was calculated."]}}], "notes_on_the_results": {"doubts": ["The search for poses also met a reacted state (SiMe₃(NMe₂) → SiC₄H₁₂N* + CH₂* + H*) at about -3.8 eV in r²SCAN+rVV10, below the bound molecule and every product on the surface that is given. No path to it is given, so the molecule may be held more firmly than these values and rates suggest."]}}, "SiO₂": {"cell": "1.45 nm², 101 atoms before the gas, 1×1 k-points and 540 eV", "whole_molecule": {"held_by": "1 hydrogen bond between its N and the face's H", "shortest_distances_Å": {"its N to the face's H": 1.61}, "its_most_stretched_bond": "Si–N, by 3%", "bader_charge_of_the_bound_molecule_e": 0.12, "binding_energy_eV": {"r²SCAN+rVV10": -1.08, "rev-vdW-DF2": -1.06, "optB88-vdW": -1.3, "HSE06-D3(BJ)": -1.18, "ωB97M-V": -1.06, "spread": "0.24 eV (22%)"}, "vibrations": "calculated", "desorption": {"log10_prefactor_per_second_at_250_C": 18.4, "log10_rate_constant_per_second": {"r²SCAN+rVV10": [6.5, 8.8, 10.3], "rev-vdW-DF2": [6.8, 9.0, 10.5], "optB88-vdW": [4.0, 6.7, 8.6], "HSE06-D3(BJ)": [5.4, 7.9, 9.6], "ωB97M-V": [6.9, 9.1, 10.6], "spread": [2.9, 2.4, 2.0]}}}, "fastest_reaction_by_r²SCAN+rVV10_at_250_C": {"equation": "O–H* + SiMe₃(NMe₂) → O–SiMe₃* + HNMe₂", "doubts": ["Some of these results are doubtful; see the notes after them."], "sort": "exchange of its NMe₂ with the face's O–H", "lengths_at_its_top_Å": {"O–H, parting": 2.16, "H–N, forming": 1.02, "Si–O, forming": 1.93}, "reaction_energy_with_the_by_product_in_the_gas_eV": {"r²SCAN+rVV10": -0.99, "rev-vdW-DF2": -0.92, "optB88-vdW": -1.02, "HSE06-D3(BJ)": -1.01, "ωB97M-V": -1.0, "spread": "0.10 eV (10%)"}, "desorption_barrier_of_the_by_product_eV": {"r²SCAN+rVV10": 0.51, "rev-vdW-DF2": 0.47, "optB88-vdW": 0.66, "HSE06-D3(BJ)": 0.54, "ωB97M-V": 0.54, "spread": "0.19 eV (37%)"}, "vibrations": "calculated", "log10_prefactor_per_second_at_250_C": 12.1, "notes_on_the_results": {"doubts": ["An approximate top stands in for its transition state, so its rate is rough.", "Its top is a saddle that a separate search of ours found, and wasn't converged again here."]}}}}, "inhibitor_layers": {"WC(0001)": {"form": "a layer of SiC₄H₁₂N and CH₃ from SiMe₃(NMe₂), held by Si–W and N–W bonds (SiMe₃(NMe₂) → SiC₄H₁₂N* + CH₃*)", "doubts": ["Some of these results are doubtful; see the notes after them."], "molecules_in_the_cell": 1, "molecules_per_nm2": 1.1, "height_Å": 4.3, "bonds_to_the_face_of_its_largest_fragment": {"Si–W": {"for_each_molecule": 3.0, "mean_Å": 2.68}, "N–W": {"for_each_molecule": 1.0, "mean_Å": 2.33}}, "share_of_the_face_hidden_from_above": 0.6, "widest_opening_from_above_Å": 4.0, "energy_of_adding_the_first_eV": {"r²SCAN+rVV10": -3.64, "rev-vdW-DF2": -3.17, "optB88-vdW": -2.98, "spread": "0.66 eV (18%)"}, "loss_by_heat": {"equation": "C₄H₁₂NSi* → CH₃* + C₃H₉NSi*", "doubts": ["Only the scission of one of each molecule's Si–C bonds was searched. Its other bonds may part far sooner.", "Some of these results are doubtful; see the notes after them."], "reaction_energy_eV": {"r²SCAN+rVV10": 0.05, "rev-vdW-DF2": -0.11, "optB88-vdW": -0.05, "spread": "0.16 eV"}, "vibrations": "calculated and estimated", "log10_rate_of_crossing_its_top_per_molecule_per_second": {"r²SCAN+rVV10": [1.4, 3.6, 5.2], "rev-vdW-DF2": [2.9, 4.8, 6.1], "optB88-vdW": [2.8, 4.8, 6.1], "spread": [1.5, 1.2, 0.9]}, "notes_on_the_results": {"doubts": ["By r²SCAN+rVV10 at 250 °C its product mostly falls back, so its rate of crossing is an upper limit on its decomposing by this path.", "In C₄H₁₂NSi* → CH₃* + C₃H₉NSi* nothing was followed to the gas. Its products lie where the path ended, which may be far above their lowest places. So the molecule may decompose nearly as fast as it crosses that top."]}}, "notes_on_the_results": {"doubts": ["By r²SCAN+rVV10's rates SiMe₃(NMe₂) → SiC₅H₁₄N* + ½ H₂ (by scission of one of its C–H bonds) is likelier than this form, but didn't hold in the layer's calculation."]}}, "SiO₂": {"form": "a layer of SiC₃H₉ from SiMe₃(NMe₂), held by Si–O bonds, in place of some of the face's H (SiMe₃(NMe₂) + H* → SiC₃H₉* + C₂H₇N)", "molecules_in_the_cell": 4, "molecules_per_nm2": 2.8, "height_Å": 3.1, "bonds_to_the_face": {"Si–O": {"for_each_molecule": 1.0, "mean_Å": 1.67}}, "share_of_the_face_hidden_from_above": 0.79, "widest_opening_from_above_Å": 3.2, "widest_opening_with_one_missing_Å": 5.1, "face's_protons_left_in_the_cell": {"O–H": 2}, "energy_of_adding_the_first_eV": {"r²SCAN+rVV10": -1.06, "rev-vdW-DF2": -0.97, "optB88-vdW": -1.11, "HSE06-D3(BJ)": -1.12, "ωB97M-V": -1.06, "spread": "0.15 eV (14%)"}, "loss_by_heat": {"equation": "C₃H₉OSi* + H* → C₃H₁₀OSi", "doubts": ["Some of these results are doubtful; see the notes after them."], "reaction_energy_with_the_by_product_in_the_gas_eV": {"r²SCAN+rVV10": 2.16, "rev-vdW-DF2": 1.95, "optB88-vdW": 2.21, "HSE06-D3(BJ)": 2.31, "ωB97M-V": 2.17, "spread": "0.36 eV (17%)"}, "vibrations": "calculated and estimated", "log10_rate_per_molecule_per_second": {"r²SCAN+rVV10": [-5.6, -1.4, 1.1], "rev-vdW-DF2": [-3.7, -0.4, 1.9], "optB88-vdW": [-6.0, -1.5, 1.2], "HSE06-D3(BJ)": [-7.2, -2.5, 0.2], "ωB97M-V": [-5.7, -1.7, 0.8], "spread": [3.5, 2.1, 1.7]}, "notes_on_the_results": {"doubts": ["Its top has no imaginary vibration among the atoms that were moved, so it's very flat, or needs more of the face to move.", "A path with a saddle 0.28 eV lower was passed over, for its poorer product or its other stages.", "The step C₃H₉OSi* + H* → C₃H₁₀OSi uses up a cell's 2 remaining acidic H, so by itself it can take at most 2 of its 4 molecules, and only thins the layer.", "The layer is crowded, in that its weakest molecule gains 0.4 eV less than a lone one in r²SCAN+rVV10. Any one molecule's loss can relieve that, so a fast loss may only thin the layer."]}}, "loss_by_H₂": {"equation": "C₃H₉Si* + H₂ → C₃H₁₀Si + H*", "doubts": ["Some of these results are doubtful; see the notes after them."], "reaction_energy_with_the_by_product_in_the_gas_eV": {"rev-vdW-DF2": 1.13, "optB88-vdW": 1.4, "HSE06-D3(BJ)": 1.21, "ωB97M-V": 1.29}, "vibrations": "calculated", "log10_rate_per_molecule_per_second": {"rev-vdW-DF2": [-24.9, -19.4, -15.7], "optB88-vdW": [-25.6, -20.0, -16.1], "HSE06-D3(BJ)": [-25.7, -16.2], "ωB97M-V": [-27.4, -21.4, -17.4]}, "notes_on_the_results": {"doubts": ["The layer is crowded, in that its weakest molecule gains 0.4 eV less than a lone one in r²SCAN+rVV10. Any one molecule's loss can relieve that, so a fast loss may only thin the layer."]}}}}, "precursor_on_a_full_layer": {"WC(0001)": {"note": "These take the layer as given, though r²SCAN+rVV10 doesn't show it to stay at 150 or 250 or 350 °C.", "cell": "0.88 nm², with 106 atoms in the slab and its layer, 2×2 k-points and a cutoff of 540 eV", "not_searched": ["No further reaction was searched, since in the learned potential the precursor reacts freely with the face itself."], "whole_molecule": {"held_by": "bonding of its C to the face's W, bonding of its O to the face's W and bonding of its H to the face's W", "shortest_distances_Å": {"its C to the face's W": 2.12}, "height_of_its_Ru_above_the_undisturbed_layer's_highest_heavy_atom_Å": -1.0, "bader_charge_of_the_bound_molecule_e": -2.96, "binding_energy_eV": {"r²SCAN+rVV10": -3.58, "rev-vdW-DF2": -3.36, "optB88-vdW": -3.14, "spread": "0.44 eV (12%)"}, "vibrations": "estimated", "desorption": {"log10_prefactor_per_second_at_250_C": 21.1, "log10_rate_constant_per_second": {"r²SCAN+rVV10": [-21.6, -13.4, -7.9], "rev-vdW-DF2": [-19.0, -11.3, -6.1], "optB88-vdW": [-16.4, -9.2, -4.4], "spread": [5.2, 4.2, 3.5]}}}, "fastest_reaction_by_r²SCAN+rVV10_at_250_C": {"equation": "Ru(tmm)(CO)₃ → Ru(tmm)(CO)₂* + CO*", "doubts": ["Some of these results are doubtful; see the notes after them."], "sort": "scission of its Ru–CO bond", "lengths_at_its_top_Å": {"Ru–C, parting": 2.63}, "reaction_energy_eV": {"r²SCAN+rVV10": -3.82, "rev-vdW-DF2": -3.61, "optB88-vdW": -3.34, "spread": "0.48 eV (13%)"}, "vibrations": "estimated", "log10_prefactor_per_second_at_250_C": 12.8, "notes_on_the_results": {"doubts": ["By r²SCAN+rVV10 at 250 °C its product mostly falls back, so its rate rests on the assumed further step, and would be higher if that is quicker."]}}}, "SiO₂": {"note": "These take the layer as given, though r²SCAN+rVV10 doesn't show it to stay at 350 °C.", "cell": "1.45 nm², with 149 atoms in the slab and its layer, 1×1 k-points and a cutoff of 540 eV", "not_searched": ["No attack on the inhibitor was searched, since none of the usual sorts suits it and this precursor."], "whole_molecule": {"held_by": "no bond or hydrogen bond, going by distances", "shortest_distances_Å": {"its O to the face's Si": 3.42}, "height_of_its_Ru_above_the_undisturbed_layer's_highest_heavy_atom_Å": 1.5, "bader_charge_of_the_bound_molecule_e": -0.02, "binding_energy_eV": {"r²SCAN+rVV10": -0.53, "rev-vdW-DF2": -0.45, "optB88-vdW": -0.72, "HSE06-D3(BJ)": -0.57, "ωB97M-V": -0.59, "spread": "0.27 eV (51%)"}, "vibrations": "estimated", "desorption": {"log10_rate_constant_per_second": {"r²SCAN+rVV10": [12.6, "at once", "at once"], "rev-vdW-DF2": ["at once", "at once", "at once"], "optB88-vdW": [10.3, 11.7, 12.6], "HSE06-D3(BJ)": [12.1, "at once", "at once"], "ωB97M-V": [11.8, 12.9, "at once"]}}}, "other_reactions": [{"equation": "O–H* + Ru(tmm)(CO)₃ → O–Ru(CO)₃(tmm·H)*", "doubts": ["Some of these results are doubtful; see the notes after them."], "r²SCAN+rVV10": {"reaction_energy_eV": 1.49}, "notes_on_the_results": {"doubts": ["At 250 °C its product mostly falls back.", "Its saddle wasn't followed down to the reactants and the products."]}}]}}, "precursor_on_a_layer_with_one_molecule_missing": {"WC(0001)": "The cell holds one molecule, so this is the clean surface.", "SiO₂": {"note": "These take the layer as given, though r²SCAN+rVV10 doesn't show it to stay at 350 °C.", "cell": "1.45 nm², with 137 atoms in the slab and its layer, 1×1 k-points and a cutoff of 540 eV", "not_searched": ["No attack on the inhibitor was searched, since none of the usual sorts suits it and this precursor."], "whole_molecule": {"held_by": "no bond or hydrogen bond, going by distances", "shortest_distances_Å": {"its H to the face's Si": 3.04}, "height_of_its_Ru_above_the_undisturbed_layer's_highest_heavy_atom_Å": 0.5, "bader_charge_of_the_bound_molecule_e": -0.01, "binding_energy_eV": {"r²SCAN+rVV10": -0.66, "rev-vdW-DF2": -0.52, "optB88-vdW": -0.85, "HSE06-D3(BJ)": -0.64, "ωB97M-V": -0.72, "spread": "0.33 eV (50%)"}, "vibrations": "estimated", "desorption": {"log10_prefactor_per_second_at_250_C": 17.6, "log10_rate_constant_per_second": {"r²SCAN+rVV10": [11.0, 12.3, "at once"], "rev-vdW-DF2": [12.6, "at once", "at once"], "optB88-vdW": [8.8, 10.5, 11.6], "HSE06-D3(BJ)": [12.4, "at once"], "ωB97M-V": [10.4, 11.8, 12.7]}}}, "fastest_reaction_by_r²SCAN+rVV10_at_250_C": {"equation": "O–H* + Ru(tmm)(CO)₃ → O–Ru(CO)₃(tmm·H)*", "doubts": ["Some of these results are doubtful; see the notes after them."], "sort": "addition of the face's O–H to its tmm ligand and its Ru", "lengths_at_its_top_Å": {"O–H, parting": 1.6, "H–C, forming": 1.22, "Ru–O, forming": 3.1}, "reaction_energy_eV": {"rev-vdW-DF2": 0.03, "optB88-vdW": -0.38, "HSE06-D3(BJ)": -0.05, "ωB97M-V": -0.35}, "vibrations": "estimated", "log10_prefactor_per_second_at_250_C": 12.5, "notes_on_the_results": {"doubts": ["By r²SCAN+rVV10 at 250 °C its product mostly falls back, so its rate rests on the assumed further step, and would be higher if that is quicker."]}}, "other_reactions": [{"equation": "Ru(tmm)(CO)₃ → Ru(tmm)(CO)₂* + CO", "r²SCAN+rVV10": {"reaction_energy_with_the_by_product_in_the_gas_eV": 1.1}}]}}, "comparison": {"about": "These are calculated steps on ideal slabs, and no forecast of whether or where a film grows, even where the methods agree. A rule that we built on such steps called 22 of 50 published cases of selective deposition rightly (44%), where always saying “no selectivity” gets 25. What follows comes from the same states as the rates above. The precursor's uptake is how often an empty site gains it for at least a second. Where the bound molecule stays that long, every collision is assumed to count, less any that a calculated saddle before that state turns back. Otherwise it's the collisions times the chance of its likeliest reaction that leaves its central atom there. It has a range where a product can fall back or carry that atom off, or where the whole molecule, if it ignored its neighbours, would fill most sites but leaves within a second, as the further step that uses that state up takes a second or no time. Where r²SCAN+rVV10 has a by-product leave within that second, its calculated exit is the further step, and gives no range. By our own criterion the inhibitor stays where a lone molecule takes the layer's form within 100 s at 100 Pa, and then can't return to the gas within a second. A form that loses an H to a metal, or an acidic one to a bare metallic nitride's N or a metal's adsorbed O (whose hop to the metal is assumed), stays instead unless it's over 0.2 eV uphill in free energy, with that H adsorbed or gone as H₂ at 0.1 Pa, and always where we lack the H's energy. The layer is then taken to be complete, unless heat removes one of its molecules, or takes one over the top of a scission on a metal (other than a β hydrogen's), within a second, which may only thin it, and the precursor then has no rate. Nor has it where a form that wouldn't last crosses such a top, or loses one of two fragments other than H, sooner than it returns to the gas. Otherwise, where no form stays the surface is taken to be clean, though a few molecules may still break there, and where only another form does, whose layer wasn't calculated, the precursor has no rate. A layer is full by our own cut-off on what a further molecule gains, and a missing molecule's site is as it was before the inhibitor came. Further bonds, cross-links and reactions of a molecule's leftover ligands are left out, and only a few sorts of loss were searched. A form that has given off a by-product is assumed not to return, though on a hydroxylated oxide it might, by taking a neighbouring OH's proton.", "the_inhibitor's_fate": {"WC(0001)": {"note": "These leave out a possible way of decomposing, which wasn't searched.", "r²SCAN+rVV10": ["thins or decomposes", "thins or decomposes", "thins or decomposes"], "rev-vdW-DF2": ["thins or decomposes", "thins or decomposes", "thins or decomposes"], "optB88-vdW": ["thins or decomposes", "thins or decomposes", "thins or decomposes"]}, "SiO₂": {"r²SCAN+rVV10": ["stays", "stays", "is thinned by heat"], "rev-vdW-DF2": ["stays", "stays", "is thinned by heat"], "optB88-vdW": ["stays", "stays", "is thinned by heat"], "HSE06-D3(BJ)": ["stays", "stays", "is thinned by heat"], "ωB97M-V": ["stays", "stays", "is thinned by heat"]}}, "log10_of_the_precursor's_uptake_on_WC(0001)_over_that_on_SiO₂": {"without the inhibitor": {"r²SCAN+rVV10": [7.6, 8.0, "7.0 to 9.6"], "rev-vdW-DF2": [8.5, "7.9 to 9.6", "7.5 to 11.0"], "optB88-vdW": [4.5, "4.7 to 6.4", "4.8 to 8.3"], "spread": [4.0, 3.3, 2.7]}}, "at_250_C": {"the inhibitor": "By r²SCAN+rVV10, on WC(0001) the inhibitor thins or decomposes, and on SiO₂ it stays. On WC(0001) heat breaks up a molecule of the layer in very roughly 10^-4 s (C₄H₁₂NSi* → CH₃* + C₃H₉NSi*, +0.0 eV), though its fragments may rejoin. What that leaves can differ from the calculated gap. On WC(0001) the layer's form comes from a reaction in which its Si–C bond parts, but a lone molecule mostly reacts by scission of one of its C–H bonds, from which no way to that form was calculated. On SiO₂ the inhibitor's own barrier is rough, as its top is no saddle. On SiO₂ heat removes a better-held molecule of the layer in very roughly 10^1 s (C₃H₉OSi* + H* → C₃H₁₀OSi, +2.2 eV), but that uses up the acidic H, and so only thins it. What that leaves can differ from the calculated gap. On SiO₂ one more molecule would still lower the free energy, by about 0.5 eV. On SiO₂ our full layer is denser than most measured trimethylsilyl layers on silica, so a real one may block far less.", "without the inhibitor": "By r²SCAN+rVV10, on WC(0001) the precursor binds by 6.3 eV and stays, and is assumed to be taken up at every collision, which is an upper limit, as any barrier on its way in is left out. On WC(0001) its bound state already has a bond far longer than in the gas, and so is partly reacted. On SiO₂ the precursor is taken up by reacting (O–H* + Ru(tmm)(CO)₃ → O–Ru(CO)₃(tmm·H)*), at about 10^-4 s⁻¹. Its calculated uptake is at least tenfold faster on WC(0001) by all 3 methods."}}}